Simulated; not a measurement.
{"material": "amorphous Si₆₃B₃₇ oxynitride with 52% N", "nominal_atomic_percent": {"B": 15.16, "N": 30.69, "O": 28.33, "Si": 25.81}, "how_its_cells_were_made": "The learned potential PET-MAD-S 1.6 cooled 6 melts of about 102 atoms (starting temperature 3700 to 4200 K) at 100 to 120 K/ps, with its pressure corrected to DFT's, to 45% of their starting temperature, and then to 300 K in a few ps. VASP, in r²SCAN+rVV10 without spin, then relaxed each glass's atoms and volume at 0 K. Springs kept the hot anions from pairing. So fast a quench leaves more disorder than a real glass has, and the composition may really crystallise or unmix.", "caution": "Some of these results are doubtful; see the notes after them.", "cell": "Number 4 of 6. One cell's values scatter about the glass's.", "atoms_in_the_cell": {"B": 16, "N": 32, "O": 30, "Si": 27}, "structure": {"method": "A learned potential's quench, last relaxed in r²SCAN+rVV10 by our DFT code.", "cubic_cell_side_angstrom": 11.157, "positions_angstrom": {"B": [[0.79, 1.57, 2.05], [8.2, 2.09, 4.92], [10.52, 8.43, 8.92], [1.33, 7.33, 1.23], [7.26, 10.64, 2.41], [6.55, 10.97, 4.14], [9.93, 7.0, 7.44], [6.05, 1.6, 6.03], [1.54, 1.59, 10.83], [9.28, 4.72, 7.57], [0.35, 5.11, 7.85], [3.81, 2.69, 10.2], [7.44, 3.81, 6.23], [11.1, 8.71, 4.77], [5.65, 8.74, 6.39], [0.83, 2.84, 5.69]], "N": [[1.02, 1.07, 0.82], [8.06, 2.41, 1.4], [9.14, 1.15, 5.44], [10.76, 7.33, 4.43], [3.06, 10.59, 4.87], [11.15, 7.03, 1.46], [7.87, 10.48, 3.77], [5.49, 1.24, 0.65], [2.24, 9.7, 2.75], [8.83, 6.09, 7.37], [3.06, 1.69, 10.76], [4.64, 3.37, 9.48], [0.11, 6.38, 7.17], [0.25, 2.22, 6.85], [2.51, 7.69, 0.86], [3.34, 7.47, 3.96], [6.99, 2.61, 5.53], [6.18, 6.89, 3.58], [2.19, 5.8, 5.65], [1.54, 4.33, 7.93], [4.98, 9.85, 7.12], [9.87, 8.38, 7.8], [5.32, 8.98, 4.98], [5.92, 10.93, 2.84], [5.36, 1.58, 7.31], [1.25, 8.57, 5.47], [8.71, 3.57, 6.92], [6.73, 5.11, 6.1], [7.7, 10.84, 1.04], [11.08, 2.84, 2.2], [5.86, 0.44, 5.22], [7.03, 4.74, 3.11]], "O": [[11.1, 8.19, 10.08], [1.85, 4.91, 3.19], [4.74, 8.68, 2.13], [7.17, 10.9, 8.11], [3.62, 10.26, 0.44], [9.43, 1.16, 8.2], [10.47, 9.89, 4.57], [1.19, 1.09, 3.34], [4.41, 5.0, 4.27], [7.61, 1.42, 10.05], [3.58, 1.11, 2.68], [8.53, 2.68, 3.68], [9.82, 0.61, 2.8], [2.81, 2.01, 7.92], [9.07, 6.63, 10.65], [5.79, 2.47, 2.99], [0.03, 3.44, 4.77], [0.86, 2.07, 9.68], [8.68, 6.95, 2.49], [10.38, 4.5, 8.38], [6.44, 7.73, 6.89], [6.86, 6.32, 9.07], [4.12, 4.09, 6.94], [9.47, 8.9, 0.82], [2.18, 3.12, 5.6], [7.26, 8.53, 10.6], [6.82, 6.29, 0.75], [10.31, 5.08, 3.12], [9.01, 10.38, 9.9], [4.88, 11.16, 9.51]], "Si": [[2.97, 5.78, 4.13], [10.17, 7.61, 0.18], [7.19, 1.23, 0.43], [1.32, 2.59, 8.22], [6.02, 5.37, 4.44], [10.21, 6.67, 2.96], [8.32, 0.39, 9.02], [8.31, 9.66, 0.01], [5.56, 11.15, 8.06], [2.49, 0.13, 3.37], [7.2, 6.28, 2.34], [4.23, 0.43, 10.92], [4.29, 2.78, 7.94], [7.44, 6.9, 10.49], [5.12, 1.15, 2.31], [9.55, 2.12, 2.32], [9.41, 11.05, 4.22], [2.46, 8.97, 4.33], [0.87, 6.89, 5.74], [2.58, 4.41, 6.56], [9.7, 2.02, 6.87], [7.19, 3.16, 2.68], [4.6, 10.45, 5.54], [0.39, 4.07, 3.29], [3.25, 9.06, 1.49], [4.95, 8.03, 3.6], [7.13, 6.36, 7.38]]}}, "density": {"method": "The volume that VASP's r²SCAN+rVV10 gave after the learned potential's quench.", "known_error": "It was 4% from the measured density (root mean square) in 45 oxide glasses and dense films.", "g_per_cm3": 2.22}, "thermal_conductivity": {"method": "Calculated by the harmonic theory of Allen and Feldman, in r²SCAN+rVV10 without spin, by our plane-wave PAW DFT code. That relaxed the cell's atoms again at its volume, to 0.003 eV/Å, and found its force constants by perturbation theory, at 500 eV and Γ. They were interpolated to 4×4×4 wavevectors, with the long-ranged forces of the Born charges. A mode's diffusivity sums its couplings to the others by the heat flux, and we gave that sum's delta function a Gaussian's standard deviation of 1.8 meV, which is four spacings of the lower half of the modes. The modes have Bose–Einstein statistics, and the structure is frozen at every temperature. Anharmonicity, the long free paths of sound waves, any electrons' heat and a film's interfaces are left out.", "known_error": "It usually reads low, and it failed its check on films. For about 55 bulk oxide glasses at room temperature, it gave a median 0.8 of the measured value, and 0.65 to 1.1 for eight in ten. About a quarter of those were measured as diffusivities, which we multiplied by our own heat capacities. For 19 oxide and nitride films the median was 0.8 too, but that range was 0.5 to 1.6, and it predicted the changes between one laboratory's films no better than assuming none. In–Zn and In–Ga–Zn oxides read 0.45 to 0.75, and no oxide of Hf or Zr could be checked. Other temperatures are nearly unchecked, and the cold values can be much lower still, as Si₃N₄'s was at 100 K.", "at_300_k_w_per_m_k": 0.816, "along_x_y_and_z_at_300_k_w_per_m_k": [0.827, 0.829, 0.793], "by_temperature_w_per_m_k": {"100 K": 0.342, "150 K": 0.513, "200 K": 0.642, "250 K": 0.74, "300 K": 0.816, "400 K": 0.924, "500 K": 0.993, "600 K": 1.04}}, "dielectric_response": {"method": "Perturbation theory in r²SCAN+rVV10 by our DFT code, on a shifted 2×2×2 mesh, with the ions' part from the harmonic modes at Γ. One soft mode can dominate that part in a cell.", "known_error": "These weren't themselves checked against measurements. In 356 oxide cells both constants were a median 2% above those of a method in VASP, whose static constant erred by about 25% against measured oxides. That one was 1.6 to 1.8 times too high for five of nine films with much La or Zr, and only 0.4 to 0.6 of the four highest measured constants, those of Nb₂O₅, SrTa₂O₆, LaLuO₃ and a bismuth borate.", "electronic_dielectric_constant": 2.73, "static_dielectric_constant": 4.71, "mean_born_charges_e": {"B": 1.87, "N": -1.98, "O": -1.76, "Si": 3.18}}, "notes_on_the_results": {"caution": ["In this cell, as last relaxed in r²SCAN+rVV10 by our DFT code, boron has only two neighbours within 2 Å at 3 of 16 sites. The learned potential's fast quench often leaves such atoms, which a real glass needn't have. In r²SCAN+rVV10, cells with them typically have a harmonic mode at 1,800 to 2,100 cm⁻¹, which cells without them lack."]}, "run_times": ["r²SCAN+rVV10 relaxation, perturbation theory with a field and Allen–Feldman sums in our DFT code (105 atoms): 402 s on 16 vCPUs (AMD EPYC)."]}